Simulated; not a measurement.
{"formula": "B4C", "space_group": "R-3m", "property": "electronic permittivity and Born charges", "method": {"name": "HSE06 perturbation theory, with the ions held, on the structure from r²SCAN", "program": "dft", "known_error": "In our tests of HSE06 on 19 crystals without moments, the electronic permittivity was typically 2% from the measured one, and at worst 35% too low."}, "notes": ["The indices and the reflectance, at normal incidence, hold well below the gap and above the vibrations, and the polarisability is by Clausius and Mossotti's relation. A single permittivity is a mean over directions, and the single index and the reflectance follow from the mean electronic permittivity. The principal indices are listed lowest first, and the birefringence is their spread.", "Tensors have x along a and y in the plane of a and b, and a Born tensor is that of the atom at its site's listed position, with a row for each direction of the field. An element's sites are numbered in the structure's order.", "The structure's stability wasn't tested in HSE06.", "The remaining notes are on the crystal's structure and ground state.", "A real form can lie above another if it is made at high pressure or temperature. DFT can also misrank two forms, as r²SCAN puts rutile above anatase, and hcp Co above bcc.", "The gap in r²SCAN is typically 20 to 30% too narrow, by our tests."], "values": {"electronic_permittivity": 7.24, "refractive_index": 2.69, "principal_refractive_indices": [2.603, 2.603, 2.859], "birefringence": 0.256, "reflectance_below_the_gap": 0.21, "electronic_polarisability_Å3_per_formula_unit": 5.94, "electronic_permittivity_tensor": [[6.78, 0, 0], [0, 6.78, 0], [0, 0, 8.17]], "born_charges_e": [{"site": "B1", "mean": -0.08, "tensor": [[-0.05, -0.13, -0.1], [-0.13, -0.2, 0.06], [-0.29, 0.17, 0.03]]}, {"site": "B2", "mean": 0.3, "tensor": [[0.81, -0.51, 0.08], [-0.51, 0.22, -0.04], [0.85, -0.49, -0.13]]}, {"site": "C1", "mean": 2.98, "tensor": [[1.27, 0, 0], [0, 1.27, 0], [0, 0, 6.4]]}, {"site": "C2", "mean": -2.16, "tensor": [[-1.79, 0, 0], [0, -1.79, 0], [0, 0, -2.89]]}]}, "measured": ["Measured: refractive index 3.19 (at 18500 nm).", "Measured: refractive index 3.231 (trigonal, at 589 nm)."], "structure": {"cell": {"a": 5.632, "c": 12.076}, "sites": [["B", "18h", 0.1079, 0.8921, 0.3861], ["B", "18h", 0.166, 0.834, 0.1404], ["C", "3a", 0, 0, 0], ["C", "6c", 0, 0, 0.1098]], "relaxed_in": "r²SCAN", "starting_structure": "a calculated one from the Alexandria database"}, "ground_state": {"method": "r²SCAN", "program": "dft", "energy_above_hull_meV_per_atom": 78, "magnetic_order": "none"}, "notes_on_the_results": {"notes": ["The remaining notes are on the crystal's structure and ground state.", "The crystal lies 78 meV per atom above another structure of this formula, one from the Materials Project in space group Cm."]}, "run_times": {"this_property": ["HSE06 single point (15 atoms, 50 k-points): 7 s on 16 vCPUs (AMD EPYC).", "HSE06 DFPT permittivity and Born charges with their ground state (15 atoms, 50 k-points, 144-point k-mesh for the field's response in a reduced basis, 10×10×10 k-mesh for the sum of the electric susceptibility, 3×3×3 k-mesh for the exact exchange in that response): 8.1 min on 16 vCPUs (AMD EPYC).", "Together these used 2.2 vCPU-hours."]}}